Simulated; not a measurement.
{"formula": "C10H6Cl4O2P2", "space_group": "P2_1", "property": "Bader charges", "method": {"name": "r²SCAN+rVV10, with Bader's analysis of the density", "program": "our DFT code", "known_error": "In our tests on over 100 crystals, our DFT code's and VASP's mean charges of an element differed by 0.01 e in the median, and by about 0.3 e at most, in perchlorates, where our DFT code's match a calculation with all the electrons."}, "notes": ["Sites are numbered by element in the order of the structure's list, and are given only where an element's atoms differ by 0.05 e or more.", "A Bader charge is not an oxidation state: in a salt it's usually smaller, and in an alloy it also counts how the atoms share the space.", "Our own script averages the atoms' charges, and gives any maximum of the density on a bond between two like atoms of a non-metal or metalloid to those atoms.", "The remaining notes are on the crystal's structure and ground state.", "In a crystal of molecules, the gap in r²SCAN+rVV10 was typically 35 to 45% narrower than by G₀W₀ in our tests."], "structure": {"cell": {"a": 8.186, "b": 10.523, "c": 8.583, "beta": 117.07}, "sites": [["C", "2a", 0.0309, 0, 0.4867], ["C", "2a", 0.0595, 0.9866, 0.6596], ["C", "2a", 0.1164, 0.0947, 0.4382], ["C", "2a", 0.16, 0.0775, 0.7793], ["C", "2a", 0.2456, 0.1778, 0.567], ["C", "2a", 0.2509, 0.1749, 0.7363], ["C", "2a", 0.348, 0.2686, 0.8624], ["C", "2a", 0.3707, 0.2634, 0.5473], ["C", "2a", 0.4457, 0.361, 0.8289], ["C", "2a", 0.4633, 0.3538, 0.6745], ["H", "2a", -0.0077, 0.9112, 0.6949], ["H", "2a", 0.0678, 0.4383, 0.6132], ["H", "2a", 0.1712, 0.0779, 0.9101], ["H", "2a", 0.3437, 0.2638, 0.9867], ["H", "2a", 0.4427, 0.9189, 0.3411], ["H", "2a", 0.519, 0.434, 0.924], ["P", "2a", 0.0146, 0.1304, 0.2092], ["P", "2a", 0.4648, 0.2386, 0.3974], ["O", "2a", 0.0737, 0.2467, 0.1551], ["O", "2a", 0.4063, 0.1287, 0.2795], ["Cl", "2a", 0.0183, 0.9681, 0.0862], ["Cl", "2a", 0.2577, 0.6443, 0.86], ["Cl", "2a", 0.2611, 0.7253, 0.4404], ["Cl", "2a", 0.4514, 0.4088, 0.281]], "relaxed_in": "r²SCAN+rVV10", "starting_structure": "a measured one from the Crystallography Open Database"}, "values": {"mean_charges_e": {"C": -0.15, "H": 0.1, "P": 3.14, "O": -1.47, "Cl": -0.61}, "charges_of_unlike_sites_e": {"C1": -0.02, "C2": 0.0, "C3": -0.69, "C4": -0.04, "C5": 0.01, "C6": -0.01, "C7": -0.04, "C8": -0.69, "C9": 0.0, "C10": -0.02}, "mean_basin_volumes_Å3": {"C": 11.3, "H": 6.1, "P": 5.2, "O": 18.2, "Cl": 31.4}}, "ground_state": {"method": "r²SCAN+rVV10", "program": "our DFT code", "energy_above_hull_meV_per_atom": 146, "magnetic_order": "none"}, "notes_on_the_results": {"notes": ["The basins leave out 2% of the cell, where the density is under 0.001 electrons per bohr³.", "The remaining notes are on the crystal's structure and ground state.", "Its volume ends 5% smaller than in the measured structure from which it began. The calculation leaves out thermal and zero-point expansion."]}, "run_times": {"this_property": ["Our DFT code, r²SCAN+rVV10 single point with Bader charges (48 atoms, 60 k-points): 68 s on 16 vCPUs (Intel Xeon)."]}}